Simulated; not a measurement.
{"material": "amorphous Al₀.₈Si₀.₂O₁.₁₆N₀.₂₉ on GaN", "family": "amorphous insulators on GaN and silicon carbide", "design": {"channel": "GaN", "host": "Al", "guest": "Si", "share": 0.2, "nitrogen": 0.2}, "what": "one periodic stack of amorphous Al₀.₈Si₀.₂O₁.₁₆N₀.₂₉ and GaN(0001), with two interfaces", "formula": "Al44Ga120H18N138O70Si11", "method": "Quenched from the melt with the learned potential PET-MAD, and partly relaxed in r²SCAN with the channel's inner planes held. The barriers use this stack's line-up, HSE06 edges for the channel, and dielectric-dependent PBE0 edges for the vibrating glass. The channel is two mirrored halves, whose backs are capped with hydrogen and face each other across a gap.", "check_against_measurements": {"summary": "Barriers for holes were compared with 18 photoemission values from three groups, mostly of simple oxides on GaN. A change of insulator within one group's values was 0.63 eV off, against 1.03 eV for predicting no change, but among the metal oxides alone it was hardly better than predicting no change. Barriers for electrons failed the same check (1.6 eV off, no better than no change), and oxynitrides, the interface's own dipole and the other properties are unchecked.", "properties": {"barrier for holes": {"bar": "missed, with an error in a change of 0.63 eV, where 0.5 was allowed and predicting no change gives 1.03", "least_change_taken_as_resolved": "0.65 eV"}}, "failed": {"barrier for electrons": "an error in a change of 1.63 eV, against a bar of 0.50 and 1.60 for predicting no change"}}, "known_limit": "Against 12 measured cases on GaN and SiC, ten of this method's conduction edges were within about 0.8 eV, as often high as low. MgO's was about 3 eV too low, and that of an oxide of Al and Ti 1.5 eV too high. So a change in the barrier for electrons between insulators was no better than predicting none.", "caveats": ["By our own rule, a cell is partly crystallised if its cations' strongest Bragg peak is over half a perfect crystal's. Glassy ones have 0.15 to 0.4 of it, and some lie between.", "The hybrid's gaps of these glasses can miss those of real films by about 2 eV either way. Silica's is 9.9 eV against a measured 8.9 (Afanas'ev and Stesmans, 2000), and MgO's barriers on GaN are 2.3 eV for holes and 0.1 for electrons, against a measured 1.2 and 2.8 (Supardan and colleagues, 2019)."], "against_photoemission": "This very pair wasn't compared. In the check's Al₂O₃ on GaN, the insulator's conduction edge over the channel's valence edge is 0.13 eV above the median of 3 series of measurements (whose values span 0.8 eV), and the barrier for holes is within 0.1 eV of the median of 2 series of measurements (whose values span 0.8 eV). Nitrogen moves the valence edge, and this design may miss by another amount.", "quench_ps": 13.8, "partly_crystallised": false, "strongest_bragg_peak_of_the_cations": 0.218, "barriers_ev": {"electrons": 3.371, "holes": -0.066}, "r2scan_gap_at_one_k_point_ev": 0.091, "largest_force_left_ev_angstrom": 0.09, "structure_from_learned_potential": {"lattice_angstrom": [[9.567, 5.524, 0.0], [-9.567, 5.524, 0.0], [0.0, 0.0, 47.325]], "sites_fractional": [["Ga", 0.0135, 0.5023, 0.5959], ["Ga", 0.1737, 0.8363, 0.5913], ["Ga", 0.9987, 0.9966, 0.5927], ["Ga", 0.1643, 0.3292, 0.5906], ["Ga", 0.3416, 0.6685, 0.5937], ["Ga", 0.335, 0.1675, 0.5931], ["Ga", 0.4973, 0.5025, 0.5896], ["Ga", 0.6711, 0.8422, 0.5918], ["Ga", 0.5021, 0.9998, 0.5923], ["Ga", 0.6683, 0.3335, 0.5922], ["Ga", 0.8374, 0.6641, 0.5947], ["Ga", 0.832, 0.1703, 0.5923], ["N", 0.1735, 0.6689, 0.5803], ["N", 0.3378, 0.0035, 0.5791], ["N", 0.168, 0.1623, 0.5787], ["N", 0.3291, 0.4992, 0.5781], ["N", 0.5022, 0.8345, 0.5787], ["N", 0.5013, 0.3346, 0.579], ["N", 0.6721, 0.671, 0.5808], ["N", 0.8391, 0.0068, 0.5786], ["N", 0.6641, 0.1666, 0.5784], ["N", 0.8416, 0.5, 0.5814], ["N", 0.0015, 0.8299, 0.5796], ["N", 0.9995, 0.3346, 0.5792], ["Ga", 0.1672, 0.6661, 0.5384], ["Ga", 0.3343, 0.0009, 0.5377], ["Ga", 0.1669, 0.1656, 0.5377], ["Ga", 0.3322, 0.5002, 0.5372], ["Ga", 0.4999, 0.8333, 0.5377], ["Ga", 0.5, 0.3326, 0.5377], ["Ga", 0.6685, 0.668, 0.5382], ["Ga", 0.8347, 0.0016, 0.5376], ["Ga", 0.6662, 0.1665, 0.5375], ["Ga", 0.8353, 0.5003, 0.5389], ["Ga", 0.9999, 0.8327, 0.5381], ["Ga", 0.9994, 0.3338, 0.538], ["N", 0.0, 0.5, 0.5245], ["N", 0.1667, 0.8333, 0.5245], ["N", 0.0, 0.0, 0.5245], ["N", 0.1667, 0.3333, 0.5245], ["N", 0.3333, 0.6667, 0.5245], ["N", 0.3333, 0.1667, 0.5245], ["N", 0.5, 0.5, 0.5245], ["N", 0.6667, 0.8333, 0.5245], ["N", 0.5, 0.0, 0.5245], ["N", 0.6667, 0.3333, 0.5245], ["N", 0.8333, 0.6667, 0.5245], ["N", 0.8333, 0.1667, 0.5245], ["Ga", 0.0, 0.5, 0.4831], ["Ga", 0.1667, 0.8333, 0.4831], ["Ga", 0.0, 0.0, 0.4831], ["Ga", 0.1667, 0.3333, 0.4831], ["Ga", 0.3333, 0.6667, 0.4831], ["Ga", 0.3333, 0.1667, 0.4831], ["Ga", 0.5, 0.5, 0.4831], ["Ga", 0.6667, 0.8333, 0.4831], ["Ga", 0.5, 0.0, 0.4831], ["Ga", 0.6667, 0.3333, 0.4831], ["Ga", 0.8333, 0.6667, 0.4831], ["Ga", 0.8333, 0.1667, 0.4831], ["N", 0.1667, 0.6667, 0.4696], ["N", 0.3333, 1.0, 0.4696], ["N", 0.1667, 0.1667, 0.4696], ["N", 0.3333, 0.5, 0.4696], ["N", 0.5, 0.8333, 0.4696], ["N", 0.5, 0.3333, 0.4696], ["N", 0.6667, 0.6667, 0.4696], ["N", 0.8333, 1.0, 0.4696], ["N", 0.6667, 0.1667, 0.4696], ["N", 0.8333, 0.5, 0.4696], ["N", 0.0, 0.8333, 0.4696], ["N", 1.0, 0.3333, 0.4696], ["Ga", 0.1667, 0.6667, 0.4282], ["Ga", 0.3333, 1.0, 0.4282], ["Ga", 0.1667, 0.1667, 0.4282], ["Ga", 0.3333, 0.5, 0.4282], ["Ga", 0.5, 0.8333, 0.4282], ["Ga", 0.5, 0.3333, 0.4282], ["Ga", 0.6667, 0.6667, 0.4282], ["Ga", 0.8333, 1.0, 0.4282], ["Ga", 0.6667, 0.1667, 0.4282], ["Ga", 0.8333, 0.5, 0.4282], ["Ga", 0.0, 0.8333, 0.4282], ["Ga", 1.0, 0.3333, 0.4282], ["N", 0.0, 0.5, 0.4147], ["N", 0.1667, 0.8333, 0.4147], ["N", 0.0, 0.0, 0.4147], ["N", 0.1667, 0.3333, 0.4147], ["N", 0.3333, 0.6667, 0.4147], ["N", 0.3333, 0.1667, 0.4147], ["N", 0.5, 0.5, 0.4147], ["N", 0.6667, 0.8333, 0.4147], ["N", 0.5, 0.0, 0.4147], ["N", 0.6667, 0.3333, 0.4147], ["N", 0.8333, 0.6667, 0.4147], ["N", 0.8333, 0.1667, 0.4147], ["Ga", 0.0, 0.5, 0.3734], ["Ga", 0.1667, 0.8333, 0.3734], ["Ga", 0.0, 0.0, 0.3734], ["Ga", 0.1667, 0.3333, 0.3734], ["Ga", 0.3333, 0.6667, 0.3734], ["Ga", 0.3333, 0.1667, 0.3734], ["Ga", 0.5, 0.5, 0.3734], ["Ga", 0.6667, 0.8333, 0.3734], ["Ga", 0.5, 0.0, 0.3734], ["Ga", 0.6667, 0.3333, 0.3734], ["Ga", 0.8333, 0.6667, 0.3734], ["Ga", 0.8333, 0.1667, 0.3734], ["N", 0.1667, 0.6667, 0.3598], ["N", 0.3333, 1.0, 0.3598], ["N", 0.1667, 0.1667, 0.3598], ["N", 0.3333, 0.5, 0.3598], ["N", 0.5, 0.8333, 0.3598], ["N", 0.5, 0.3333, 0.3598], ["N", 0.6667, 0.6667, 0.3598], ["N", 0.8333, 1.0, 0.3598], ["N", 0.6667, 0.1667, 0.3598], ["N", 0.8333, 0.5, 0.3598], ["N", 0.0, 0.8333, 0.3598], ["N", 1.0, 0.3333, 0.3598], ["H", 0.3333, 1.0, 0.3383], ["H", 0.1667, 0.1667, 0.3383], ["H", 0.3333, 0.5, 0.3383], ["H", 0.5, 0.8333, 0.3383], ["H", 0.6667, 0.6667, 0.3383], ["H", 0.6667, 0.1667, 0.3383], ["H", 0.8333, 0.5, 0.3383], ["H", 0.0, 0.8333, 0.3383], ["H", 1.0, 0.3333, 0.3383], ["Ga", 0.9975, 0.4983, 0.9998], ["Ga", 0.1659, 0.8289, 0.9985], ["Ga", 0.0006, 0.9967, 0.9967], ["Ga", 0.1687, 0.3379, 0.9995], ["Ga", 0.3343, 0.6658, 0.0047], ["Ga", 0.3356, 0.1677, 0.002], ["Ga", 0.5031, 0.4998, 0.0026], ["Ga", 0.6697, 0.8396, 0.9998], ["Ga", 0.4976, 0.9987, 0.0028], ["Ga", 0.6669, 0.3368, 0.003], ["Ga", 0.8381, 0.6688, 0.0004], ["Ga", 0.8447, 0.1725, 0.0015], ["N", 0.1642, 0.6638, 0.0136], ["N", 0.33, 0.9971, 0.0139], ["N", 0.1645, 0.167, 0.0112], ["N", 0.3362, 0.4995, 0.0145], ["N", 0.5025, 0.834, 0.015], ["N", 0.5009, 0.3346, 0.0161], ["N", 0.6692, 0.671, 0.0124], ["N", 0.839, 0.0015, 0.0133], ["N", 0.67, 0.167, 0.0119], ["N", 0.8352, 0.4998, 0.0149], ["N", 0.0064, 0.8381, 0.0127], ["N", 0.0061, 0.3394, 0.0147], ["Ga", 0.1649, 0.6663, 0.0552], ["Ga", 0.3318, 0.9989, 0.0552], ["Ga", 0.1651, 0.1661, 0.0541], ["Ga", 0.3333, 0.4989, 0.0558], ["Ga", 0.5014, 0.8336, 0.056], ["Ga", 0.5, 0.3335, 0.0564], ["Ga", 0.6677, 0.6678, 0.0547], ["Ga", 0.8349, 0.9999, 0.0547], ["Ga", 0.6677, 0.167, 0.055], ["Ga", 0.8344, 0.5005, 0.0555], ["Ga", 0.0015, 0.8349, 0.0544], ["Ga", 0.0014, 0.335, 0.0554], ["N", 0.0, 0.5, 0.0684], ["N", 0.1667, 0.8333, 0.0684], ["N", 0.0, 0.0, 0.0684], ["N", 0.1667, 0.3333, 0.0684], ["N", 0.3333, 0.6667, 0.0684], ["N", 0.3333, 0.1667, 0.0684], ["N", 0.5, 0.5, 0.0684], ["N", 0.6667, 0.8333, 0.0684], ["N", 0.5, 0.0, 0.0684], ["N", 0.6667, 0.3333, 0.0684], ["N", 0.8333, 0.6667, 0.0684], ["N", 0.8333, 0.1667, 0.0684], ["Ga", 0.0, 0.5, 0.1098], ["Ga", 0.1667, 0.8333, 0.1098], ["Ga", 0.0, 0.0, 0.1098], ["Ga", 0.1667, 0.3333, 0.1098], ["Ga", 0.3333, 0.6667, 0.1098], ["Ga", 0.3333, 0.1667, 0.1098], ["Ga", 0.5, 0.5, 0.1098], ["Ga", 0.6667, 0.8333, 0.1098], ["Ga", 0.5, 0.0, 0.1098], ["Ga", 0.6667, 0.3333, 0.1098], ["Ga", 0.8333, 0.6667, 0.1098], ["Ga", 0.8333, 0.1667, 0.1098], ["N", 0.1667, 0.6667, 0.1233], ["N", 0.3333, 1.0, 0.1233], ["N", 0.1667, 0.1667, 0.1233], ["N", 0.3333, 0.5, 0.1233], ["N", 0.5, 0.8333, 0.1233], ["N", 0.5, 0.3333, 0.1233], ["N", 0.6667, 0.6667, 0.1233], ["N", 0.8333, 1.0, 0.1233], ["N", 0.6667, 0.1667, 0.1233], ["N", 0.8333, 0.5, 0.1233], ["N", 0.0, 0.8333, 0.1233], ["N", 1.0, 0.3333, 0.1233], ["Ga", 0.1667, 0.6667, 0.1646], ["Ga", 0.3333, 1.0, 0.1646], ["Ga", 0.1667, 0.1667, 0.1646], ["Ga", 0.3333, 0.5, 0.1646], ["Ga", 0.5, 0.8333, 0.1646], ["Ga", 0.5, 0.3333, 0.1646], ["Ga", 0.6667, 0.6667, 0.1646], ["Ga", 0.8333, 1.0, 0.1646], ["Ga", 0.6667, 0.1667, 0.1646], ["Ga", 0.8333, 0.5, 0.1646], ["Ga", 0.0, 0.8333, 0.1646], ["Ga", 1.0, 0.3333, 0.1646], ["N", 0.0, 0.5, 0.1782], ["N", 0.1667, 0.8333, 0.1782], ["N", 0.0, 0.0, 0.1782], ["N", 0.1667, 0.3333, 0.1782], ["N", 0.3333, 0.6667, 0.1782], ["N", 0.3333, 0.1667, 0.1782], ["N", 0.5, 0.5, 0.1782], ["N", 0.6667, 0.8333, 0.1782], ["N", 0.5, 0.0, 0.1782], ["N", 0.6667, 0.3333, 0.1782], ["N", 0.8333, 0.6667, 0.1782], ["N", 0.8333, 0.1667, 0.1782], ["Ga", 0.0, 0.5, 0.2195], ["Ga", 0.1667, 0.8333, 0.2195], ["Ga", 0.0, 0.0, 0.2195], ["Ga", 0.1667, 0.3333, 0.2195], ["Ga", 0.3333, 0.6667, 0.2195], ["Ga", 0.3333, 0.1667, 0.2195], ["Ga", 0.5, 0.5, 0.2195], ["Ga", 0.6667, 0.8333, 0.2195], ["Ga", 0.5, 0.0, 0.2195], ["Ga", 0.6667, 0.3333, 0.2195], ["Ga", 0.8333, 0.6667, 0.2195], ["Ga", 0.8333, 0.1667, 0.2195], ["N", 0.1667, 0.6667, 0.233], ["N", 0.3333, 1.0, 0.233], ["N", 0.1667, 0.1667, 0.233], ["N", 0.3333, 0.5, 0.233], ["N", 0.5, 0.8333, 0.233], ["N", 0.5, 0.3333, 0.233], ["N", 0.6667, 0.6667, 0.233], ["N", 0.8333, 1.0, 0.233], ["N", 0.6667, 0.1667, 0.233], ["N", 0.8333, 0.5, 0.233], ["N", 0.0, 0.8333, 0.233], ["N", 1.0, 0.3333, 0.233], ["H", 0.3333, 1.0, 0.2546], ["H", 0.1667, 0.1667, 0.2546], ["H", 0.3333, 0.5, 0.2546], ["H", 0.5, 0.8333, 0.2546], ["H", 0.6667, 0.6667, 0.2546], ["H", 0.6667, 0.1667, 0.2546], ["H", 0.8333, 0.5, 0.2546], ["H", 0.0, 0.8333, 0.2546], ["H", 1.0, 0.3333, 0.2546], ["Al", 0.8492, 0.0413, 0.9446], ["O", 0.4939, 0.5068, 0.8151], ["O", 0.4671, 0.4791, 0.6278], ["Si", 0.1056, 0.1856, 0.7117], ["O", 0.7725, 0.7664, 0.6718], ["N", 0.55, 0.4634, 0.6739], ["O", 0.1729, 0.0454, 0.9175], ["Si", 0.6774, 0.8133, 0.694], ["Al", 0.6912, 0.6368, 0.7444], ["Si", 0.332, 0.8045, 0.9505], ["O", 0.902, 0.3486, 0.8392], ["Al", 0.835, 0.5101, 0.9483], ["O", 0.728, 0.9781, 0.7713], ["Al", 0.3278, 0.1755, 0.8997], ["N", 0.2385, 0.6042, 0.7408], ["N", 0.7241, 0.0711, 0.9214], ["O", 0.6834, 0.8952, 0.9618], ["Al", 0.1236, 0.7915, 0.8189], ["Al", 0.381, 0.3416, 0.8028], ["Al", 0.6577, 0.0311, 0.6501], ["Al", 0.0854, 0.3357, 0.6597], ["O", 0.4645, 0.9529, 0.9639], ["O", 0.762, 0.0825, 0.8641], ["O", 0.221, 0.3433, 0.7185], ["Al", 0.647, 0.903, 0.8478], ["Al", 0.5405, 0.1386, 0.7029], ["N", 0.3524, 0.0923, 0.8703], ["O", 0.1656, 0.0817, 0.72], ["O", 0.2237, 0.7016, 0.6845], ["O", 0.3477, 0.6722, 0.9639], ["N", 0.9984, 0.9771, 0.6334], ["Al", 0.2024, 0.9586, 0.7044], ["Al", 0.296, 0.9063, 0.765], ["Al", 0.4154, 0.6155, 0.8233], ["Si", 0.863, 0.4926, 0.7074], ["Al", 0.9023, 0.0616, 0.759], ["O", 0.6325, 0.0735, 0.7233], ["N", 0.6704, 0.8325, 0.8852], ["O", 0.252, 0.4805, 0.6682], ["Si", 0.1811, 0.6829, 0.7176], ["O", 0.7903, 0.4911, 0.9141], ["O", 0.8686, 0.674, 0.6348], ["N", 0.7457, 0.9838, 0.6802], ["Al", 0.5822, 0.9449, 0.9396], ["Al", 0.7507, 0.5924, 0.6675], ["N", 0.5029, 0.5088, 0.7345], ["Al", 0.2185, 0.6139, 0.6541], ["Al", 0.0849, 0.2238, 0.8866], ["Al", 0.4167, 0.252, 0.7533], ["O", 0.0523, 0.3367, 0.9081], ["O", 0.6969, 0.2233, 0.7756], ["O", 0.4921, 0.9961, 0.6328], ["O", 0.5193, 0.7037, 0.6834], ["Al", 0.1629, 0.5869, 0.7786], ["O", 0.417, 0.8254, 0.9203], ["Al", 0.7469, 0.2362, 0.8554], ["Al", 0.8302, 0.9274, 0.6519], ["O", 0.4031, 0.6027, 0.8617], ["Al", 0.4355, 0.0093, 0.8517], ["N", 0.7442, 0.4411, 0.8174], ["N", 0.9468, 0.1431, 0.7255], ["O", 0.3695, 0.0284, 0.6851], ["O", 0.8714, 0.6631, 0.964], ["N", 0.4962, 0.3114, 0.9163], ["O", 0.0598, 0.1293, 0.8546], ["Si", 0.0074, 0.9571, 0.9207], ["Al", 0.3485, 0.0077, 0.6474], ["Al", 0.0216, 0.3494, 0.9431], ["O", 0.9662, 0.9726, 0.9561], ["N", 0.0014, 0.0503, 0.7869], ["O", 0.9183, 0.195, 0.9647], ["O", 0.0598, 0.9106, 0.8296], ["N", 0.9746, 0.4699, 0.7853], ["Al", 0.8188, 0.1808, 0.7058], ["O", 0.278, 0.3084, 0.8889], ["Al", 0.4636, 0.7452, 0.8882], ["O", 0.791, 0.1849, 0.6299], ["N", 0.8245, 0.3475, 0.724], ["Si", 0.5013, 0.3342, 0.9506], ["Al", 0.427, 0.4832, 0.8848], ["O", 0.2949, 0.068, 0.7658], ["Al", 0.329, 0.5024, 0.733], ["O", 0.1707, 0.7615, 0.7844], ["O", 0.1913, 0.8585, 0.6314], ["O", 0.8357, 0.4831, 0.6725], ["Al", 0.4361, 0.5666, 0.658], ["Al", 0.6959, 0.8413, 0.7956], ["Al", 0.1547, 0.1444, 0.6441], ["O", 0.2332, 0.8499, 0.7289], ["O", 0.6542, 0.1736, 0.6736], ["O", 0.4846, 0.8864, 0.8644], ["O", 0.655, 0.3453, 0.6317], ["O", 0.9071, 0.8014, 0.9082], ["O", 0.1021, 0.1884, 0.6762], ["Al", 0.4973, 0.3455, 0.6432], ["Al", 0.2276, 0.0477, 0.8424], ["O", 0.6688, 0.2971, 0.8776], ["Al", 0.745, 0.7144, 0.8908], ["O", 0.5128, 0.311, 0.7875], ["O", 0.3685, 0.6717, 0.6325], ["O", 0.5934, 0.1335, 0.8321], ["O", 0.5495, 0.7903, 0.8182], ["Al", 0.3535, 0.5237, 0.9471], ["N", 0.6166, 0.5353, 0.8827], ["O", 0.1924, 0.7986, 0.9599], ["O", 0.6589, 0.3792, 0.9645], ["O", 0.2936, 0.2985, 0.7695], ["O", 0.0624, 0.4988, 0.6344], ["O", 0.2922, 0.9287, 0.8281], ["O", 0.7458, 0.5188, 0.7622], ["O", 0.7947, 0.9189, 0.8273], ["O", 0.4118, 0.5868, 0.9134], ["O", 0.0104, 0.6226, 0.7175], ["O", 0.6986, 0.6962, 0.7816], ["Al", 0.6704, 0.5258, 0.7961], ["O", 0.275, 0.5642, 0.8017], ["O", 0.0737, 0.8683, 0.6803], ["O", 0.9268, 0.2987, 0.6754], ["O", 0.3804, 0.1946, 0.965], ["O", 0.1286, 0.2763, 0.6281], ["O", 0.744, 0.5553, 0.7102], ["O", 0.461, 0.9475, 0.772], ["O", 0.9602, 0.4588, 0.9598], ["Al", 0.6233, 0.0528, 0.7602], ["Si", 0.7754, 0.0127, 0.8941], ["Al", 0.8235, 0.398, 0.7614], ["N", 0.5064, 0.2674, 0.7203], ["O", 0.1873, 0.3966, 0.9607], ["Al", 0.6273, 0.2614, 0.8055], ["Al", 0.793, 0.3181, 0.6544], ["Al", 0.1814, 0.1204, 0.7812], ["Si", 0.9164, 0.4768, 0.8189], ["Si", 0.6481, 0.4069, 0.8957], ["O", 0.6908, 0.901, 0.6289], ["O", 0.7193, 0.7913, 0.7256], ["O", 0.472, 0.4689, 0.9621], ["N", 0.3345, 0.1674, 0.6357], ["Al", 0.9781, 0.0175, 0.8254], ["N", 0.939, 0.0556, 0.9073], ["Al", 0.0275, 0.831, 0.646], ["O", 0.2631, 0.1788, 0.8166], ["O", 0.0189, 0.6299, 0.8332], ["Si", 0.5523, 0.4305, 0.7092]]}, "structure_after_r2scan": {"lattice_angstrom": [[9.567, 5.524, 0.0], [-9.567, 5.524, 0.0], [0.0, 0.0, 47.325]], "sites_fractional": [["Ga", 0.0114, 0.5032, 0.5955], ["Ga", 0.1715, 0.8364, 0.5913], ["Ga", 0.9957, 0.9966, 0.5926], ["Ga", 0.162, 0.3291, 0.5917], ["Ga", 0.3391, 0.6686, 0.5938], ["Ga", 0.3324, 0.1674, 0.5934], ["Ga", 0.4953, 0.5026, 0.59], ["Ga", 0.6689, 0.8427, 0.5918], ["Ga", 0.4997, 0.9996, 0.5927], ["Ga", 0.666, 0.3336, 0.5926], ["Ga", 0.8354, 0.6643, 0.5948], ["Ga", 0.8299, 0.1706, 0.5928], ["N", 0.172, 0.6699, 0.5799], ["N", 0.336, 0.0038, 0.579], ["N", 0.1659, 0.1631, 0.5789], ["N", 0.3267, 0.4986, 0.5783], ["N", 0.5001, 0.8349, 0.5786], ["N", 0.4993, 0.3347, 0.579], ["N", 0.6702, 0.6712, 0.5808], ["N", 0.837, 0.0076, 0.5784], ["N", 0.662, 0.1667, 0.5785], ["N", 0.8389, 0.5001, 0.5811], ["N", 0.9996, 0.83, 0.5794], ["N", 0.9981, 0.3346, 0.5793], ["Ga", 0.1672, 0.6664, 0.5385], ["Ga", 0.3343, 0.0011, 0.5379], ["Ga", 0.1667, 0.166, 0.538], ["Ga", 0.3316, 0.4999, 0.5376], ["Ga", 0.4996, 0.8335, 0.5378], ["Ga", 0.4997, 0.3325, 0.5379], ["Ga", 0.6684, 0.668, 0.5385], ["Ga", 0.8345, 0.0019, 0.5378], ["Ga", 0.6659, 0.1664, 0.5378], ["Ga", 0.835, 0.5003, 0.5391], ["Ga", 0.9996, 0.8327, 0.5382], ["Ga", 0.9993, 0.3336, 0.5383], ["N", 0.0, 0.5, 0.5245], ["N", 0.1667, 0.8333, 0.5245], ["N", 0.0, 0.0, 0.5245], ["N", 0.1667, 0.3333, 0.5245], ["N", 0.3333, 0.6667, 0.5245], ["N", 0.3333, 0.1667, 0.5245], ["N", 0.5, 0.5, 0.5245], ["N", 0.6667, 0.8333, 0.5245], ["N", 0.5, 0.0, 0.5245], ["N", 0.6667, 0.3333, 0.5245], ["N", 0.8333, 0.6667, 0.5245], ["N", 0.8333, 0.1667, 0.5245], ["Ga", 0.0, 0.5, 0.4831], ["Ga", 0.1667, 0.8333, 0.4831], ["Ga", 0.0, 0.0, 0.4831], ["Ga", 0.1667, 0.3333, 0.4831], ["Ga", 0.3333, 0.6667, 0.4831], ["Ga", 0.3333, 0.1667, 0.4831], ["Ga", 0.5, 0.5, 0.4831], ["Ga", 0.6667, 0.8333, 0.4831], ["Ga", 0.5, 0.0, 0.4831], ["Ga", 0.6667, 0.3333, 0.4831], ["Ga", 0.8333, 0.6667, 0.4831], ["Ga", 0.8333, 0.1667, 0.4831], ["N", 0.1667, 0.6667, 0.4696], ["N", 0.3333, 1.0, 0.4696], ["N", 0.1667, 0.1667, 0.4696], ["N", 0.3333, 0.5, 0.4696], ["N", 0.5, 0.8333, 0.4696], ["N", 0.5, 0.3333, 0.4696], ["N", 0.6667, 0.6667, 0.4696], ["N", 0.8333, 1.0, 0.4696], ["N", 0.6667, 0.1667, 0.4696], ["N", 0.8333, 0.5, 0.4696], ["N", 0.0, 0.8333, 0.4696], ["N", 1.0, 0.3333, 0.4696], ["Ga", 0.1667, 0.6667, 0.4282], ["Ga", 0.3333, 1.0, 0.4282], ["Ga", 0.1667, 0.1667, 0.4282], ["Ga", 0.3333, 0.5, 0.4282], ["Ga", 0.5, 0.8333, 0.4282], ["Ga", 0.5, 0.3333, 0.4282], ["Ga", 0.6667, 0.6667, 0.4282], ["Ga", 0.8333, 1.0, 0.4282], ["Ga", 0.6667, 0.1667, 0.4282], ["Ga", 0.8333, 0.5, 0.4282], ["Ga", 0.0, 0.8333, 0.4282], ["Ga", 1.0, 0.3333, 0.4282], ["N", 0.0, 0.5, 0.4147], ["N", 0.1667, 0.8333, 0.4147], ["N", 0.0, 0.0, 0.4147], ["N", 0.1667, 0.3333, 0.4147], ["N", 0.3333, 0.6667, 0.4147], ["N", 0.3333, 0.1667, 0.4147], ["N", 0.5, 0.5, 0.4147], ["N", 0.6667, 0.8333, 0.4147], ["N", 0.5, 0.0, 0.4147], ["N", 0.6667, 0.3333, 0.4147], ["N", 0.8333, 0.6667, 0.4147], ["N", 0.8333, 0.1667, 0.4147], ["Ga", 0.0, 0.5, 0.3734], ["Ga", 0.1667, 0.8333, 0.3734], ["Ga", 0.0, 0.0, 0.3734], ["Ga", 0.1667, 0.3333, 0.3734], ["Ga", 0.3333, 0.6667, 0.3734], ["Ga", 0.3333, 0.1667, 0.3734], ["Ga", 0.5, 0.5, 0.3734], ["Ga", 0.6667, 0.8333, 0.3734], ["Ga", 0.5, 0.0, 0.3734], ["Ga", 0.6667, 0.3333, 0.3734], ["Ga", 0.8333, 0.6667, 0.3734], ["Ga", 0.8333, 0.1667, 0.3734], ["N", 0.1667, 0.6667, 0.3598], ["N", 0.3333, 1.0, 0.3598], ["N", 0.1667, 0.1667, 0.3598], ["N", 0.3333, 0.5, 0.3598], ["N", 0.5, 0.8333, 0.3598], ["N", 0.5, 0.3333, 0.3598], ["N", 0.6667, 0.6667, 0.3598], ["N", 0.8333, 1.0, 0.3598], ["N", 0.6667, 0.1667, 0.3598], ["N", 0.8333, 0.5, 0.3598], ["N", 0.0, 0.8333, 0.3598], ["N", 1.0, 0.3333, 0.3598], ["H", 0.3333, 1.0, 0.3383], ["H", 0.1667, 0.1667, 0.3383], ["H", 0.3333, 0.5, 0.3383], ["H", 0.5, 0.8333, 0.3383], ["H", 0.6667, 0.6667, 0.3383], ["H", 0.6667, 0.1667, 0.3383], ["H", 0.8333, 0.5, 0.3383], ["H", 0.0, 0.8333, 0.3383], ["H", 1.0, 0.3333, 0.3383], ["Ga", 0.9949, 0.4961, 0.9992], ["Ga", 0.1638, 0.8269, 0.9982], ["Ga", 0.9973, 0.9945, 0.996], ["Ga", 0.166, 0.3356, 0.9991], ["Ga", 0.332, 0.6635, 0.0042], ["Ga", 0.3331, 0.1656, 0.0019], ["Ga", 0.5007, 0.4975, 0.0018], ["Ga", 0.6671, 0.8379, 0.9993], ["Ga", 0.4951, 0.9961, 0.0022], ["Ga", 0.6643, 0.335, 0.0025], ["Ga", 0.8358, 0.6669, 0.9998], ["Ga", 0.8422, 0.1702, 0.0011], ["N", 0.1621, 0.6615, 0.0135], ["N", 0.3283, 0.9951, 0.0138], ["N", 0.1619, 0.165, 0.0112], ["N", 0.3341, 0.4975, 0.0143], ["N", 0.4999, 0.8318, 0.0149], ["N", 0.4992, 0.3335, 0.016], ["N", 0.6669, 0.6691, 0.0122], ["N", 0.8366, 0.9997, 0.0132], ["N", 0.6675, 0.1651, 0.0118], ["N", 0.8331, 0.4978, 0.0148], ["N", 0.0042, 0.8363, 0.0125], ["N", 0.0039, 0.3376, 0.0145], ["Ga", 0.1646, 0.6659, 0.055], ["Ga", 0.3317, 0.9986, 0.055], ["Ga", 0.1645, 0.1659, 0.0538], ["Ga", 0.3331, 0.4987, 0.0555], ["Ga", 0.5011, 0.8334, 0.0557], ["Ga", 0.4999, 0.3336, 0.0562], ["Ga", 0.6672, 0.6675, 0.0544], ["Ga", 0.8346, 0.9996, 0.0544], ["Ga", 0.6673, 0.1667, 0.0547], ["Ga", 0.8342, 0.5003, 0.0553], ["Ga", 0.0013, 0.8348, 0.054], ["Ga", 0.0011, 0.3349, 0.0552], ["N", 0.0, 0.5, 0.0684], ["N", 0.1667, 0.8333, 0.0684], ["N", 0.0, 0.0, 0.0684], ["N", 0.1667, 0.3333, 0.0684], ["N", 0.3333, 0.6667, 0.0684], ["N", 0.3333, 0.1667, 0.0684], ["N", 0.5, 0.5, 0.0684], ["N", 0.6667, 0.8333, 0.0684], ["N", 0.5, 0.0, 0.0684], ["N", 0.6667, 0.3333, 0.0684], ["N", 0.8333, 0.6667, 0.0684], ["N", 0.8333, 0.1667, 0.0684], ["Ga", 0.0, 0.5, 0.1098], ["Ga", 0.1667, 0.8333, 0.1098], ["Ga", 0.0, 0.0, 0.1098], ["Ga", 0.1667, 0.3333, 0.1098], ["Ga", 0.3333, 0.6667, 0.1098], ["Ga", 0.3333, 0.1667, 0.1098], ["Ga", 0.5, 0.5, 0.1098], ["Ga", 0.6667, 0.8333, 0.1098], ["Ga", 0.5, 0.0, 0.1098], ["Ga", 0.6667, 0.3333, 0.1098], ["Ga", 0.8333, 0.6667, 0.1098], ["Ga", 0.8333, 0.1667, 0.1098], ["N", 0.1667, 0.6667, 0.1233], ["N", 0.3333, 1.0, 0.1233], ["N", 0.1667, 0.1667, 0.1233], ["N", 0.3333, 0.5, 0.1233], ["N", 0.5, 0.8333, 0.1233], ["N", 0.5, 0.3333, 0.1233], ["N", 0.6667, 0.6667, 0.1233], ["N", 0.8333, 1.0, 0.1233], ["N", 0.6667, 0.1667, 0.1233], ["N", 0.8333, 0.5, 0.1233], ["N", 0.0, 0.8333, 0.1233], ["N", 1.0, 0.3333, 0.1233], ["Ga", 0.1667, 0.6667, 0.1646], ["Ga", 0.3333, 1.0, 0.1646], ["Ga", 0.1667, 0.1667, 0.1646], ["Ga", 0.3333, 0.5, 0.1646], ["Ga", 0.5, 0.8333, 0.1646], ["Ga", 0.5, 0.3333, 0.1646], ["Ga", 0.6667, 0.6667, 0.1646], ["Ga", 0.8333, 1.0, 0.1646], ["Ga", 0.6667, 0.1667, 0.1646], ["Ga", 0.8333, 0.5, 0.1646], ["Ga", 0.0, 0.8333, 0.1646], ["Ga", 1.0, 0.3333, 0.1646], ["N", 0.0, 0.5, 0.1782], ["N", 0.1667, 0.8333, 0.1782], ["N", 0.0, 0.0, 0.1782], ["N", 0.1667, 0.3333, 0.1782], ["N", 0.3333, 0.6667, 0.1782], ["N", 0.3333, 0.1667, 0.1782], ["N", 0.5, 0.5, 0.1782], ["N", 0.6667, 0.8333, 0.1782], ["N", 0.5, 0.0, 0.1782], ["N", 0.6667, 0.3333, 0.1782], ["N", 0.8333, 0.6667, 0.1782], ["N", 0.8333, 0.1667, 0.1782], ["Ga", 0.0, 0.5, 0.2195], ["Ga", 0.1667, 0.8333, 0.2195], ["Ga", 0.0, 0.0, 0.2195], ["Ga", 0.1667, 0.3333, 0.2195], ["Ga", 0.3333, 0.6667, 0.2195], ["Ga", 0.3333, 0.1667, 0.2195], ["Ga", 0.5, 0.5, 0.2195], ["Ga", 0.6667, 0.8333, 0.2195], ["Ga", 0.5, 0.0, 0.2195], ["Ga", 0.6667, 0.3333, 0.2195], ["Ga", 0.8333, 0.6667, 0.2195], ["Ga", 0.8333, 0.1667, 0.2195], ["N", 0.1667, 0.6667, 0.233], ["N", 0.3333, 1.0, 0.233], ["N", 0.1667, 0.1667, 0.233], ["N", 0.3333, 0.5, 0.233], ["N", 0.5, 0.8333, 0.233], ["N", 0.5, 0.3333, 0.233], ["N", 0.6667, 0.6667, 0.233], ["N", 0.8333, 1.0, 0.233], ["N", 0.6667, 0.1667, 0.233], ["N", 0.8333, 0.5, 0.233], ["N", 0.0, 0.8333, 0.233], ["N", 1.0, 0.3333, 0.233], ["H", 0.3333, 1.0, 0.2546], ["H", 0.1667, 0.1667, 0.2546], ["H", 0.3333, 0.5, 0.2546], ["H", 0.5, 0.8333, 0.2546], ["H", 0.6667, 0.6667, 0.2546], ["H", 0.6667, 0.1667, 0.2546], ["H", 0.8333, 0.5, 0.2546], ["H", 0.0, 0.8333, 0.2546], ["H", 1.0, 0.3333, 0.2546], ["Al", 0.8421, 0.0376, 0.9439], ["O", 0.4806, 0.497, 0.8137], ["O", 0.4649, 0.4793, 0.6279], ["Si", 0.0992, 0.184, 0.7129], ["O", 0.7663, 0.7643, 0.6717], ["N", 0.5398, 0.4605, 0.6744], ["O", 0.1642, 0.0384, 0.9173], ["Si", 0.6734, 0.8148, 0.6942], ["Al", 0.6824, 0.6366, 0.7445], ["Si", 0.326, 0.7981, 0.9502], ["O", 0.8905, 0.34, 0.8383], ["Al", 0.8285, 0.5049, 0.9475], ["O", 0.7175, 0.9699, 0.7711], ["Al", 0.3184, 0.1673, 0.8988], ["N", 0.2274, 0.6011, 0.7401], ["N", 0.7165, 0.0676, 0.9212], ["O", 0.6768, 0.8908, 0.9615], ["Al", 0.113, 0.783, 0.8186], ["Al", 0.3665, 0.3302, 0.8019], ["Al", 0.6535, 0.0328, 0.6507], ["Al", 0.0838, 0.3297, 0.6618], ["O", 0.4586, 0.9456, 0.9638], ["O", 0.7492, 0.0741, 0.8642], ["O", 0.213, 0.3444, 0.7177], ["Al", 0.6359, 0.8945, 0.8475], ["Al", 0.5381, 0.1406, 0.7033], ["N", 0.3437, 0.0845, 0.8695], ["O", 0.1602, 0.0811, 0.7215], ["O", 0.2154, 0.6991, 0.6838], ["O", 0.3429, 0.6661, 0.9637], ["N", 0.9914, 0.9743, 0.6329], ["Al", 0.2008, 0.9622, 0.7051], ["Al", 0.2862, 0.8944, 0.7649], ["Al", 0.4038, 0.6069, 0.8221], ["Si", 0.8544, 0.4928, 0.7078], ["Al", 0.8875, 0.0372, 0.7571], ["O", 0.6296, 0.0741, 0.7233], ["N", 0.6591, 0.8251, 0.8853], ["O", 0.2486, 0.4794, 0.6677], ["Si", 0.1724, 0.681, 0.7169], ["O", 0.7815, 0.4858, 0.9136], ["O", 0.8637, 0.6735, 0.6347], ["N", 0.7396, 0.9818, 0.6799], ["Al", 0.575, 0.9385, 0.9386], ["Al", 0.7425, 0.5897, 0.6682], ["N", 0.495, 0.5156, 0.7336], ["Al", 0.2142, 0.6119, 0.6537], ["Al", 0.0751, 0.2172, 0.8858], ["Al", 0.4039, 0.2339, 0.7538], ["O", 0.0465, 0.332, 0.9078], ["O", 0.6849, 0.2166, 0.7754], ["O", 0.4875, 0.9968, 0.6328], ["O", 0.5152, 0.7041, 0.6837], ["Al", 0.1503, 0.5793, 0.7778], ["O", 0.408, 0.8185, 0.92], ["Al", 0.7369, 0.2278, 0.8549], ["Al", 0.8241, 0.9262, 0.6519], ["O", 0.3922, 0.5937, 0.8607], ["Al", 0.4255, 0.0003, 0.8511], ["N", 0.7341, 0.4356, 0.8167], ["N", 0.9399, 0.1392, 0.7259], ["O", 0.367, 0.0285, 0.6856], ["O", 0.8657, 0.6577, 0.9635], ["N", 0.4882, 0.3013, 0.9159], ["O", 0.0435, 0.1246, 0.8539], ["Si", 0.9986, 0.9513, 0.9203], ["Al", 0.3426, 0.005, 0.6482], ["Al", 0.0159, 0.3449, 0.9426], ["O", 0.9595, 0.9696, 0.9561], ["N", 0.9859, 0.0274, 0.7856], ["O", 0.9117, 0.1913, 0.9643], ["O", 0.0497, 0.9015, 0.8303], ["N", 0.9624, 0.4642, 0.7848], ["Al", 0.8175, 0.1854, 0.7072], ["O", 0.2687, 0.3004, 0.8882], ["Al", 0.4516, 0.7361, 0.8872], ["O", 0.787, 0.1869, 0.63], ["N", 0.8166, 0.3473, 0.7239], ["Si", 0.495, 0.327, 0.9499], ["Al", 0.4164, 0.4753, 0.8837], ["O", 0.2842, 0.0542, 0.766], ["Al", 0.3198, 0.5023, 0.733], ["O", 0.1573, 0.7519, 0.7839], ["O", 0.1863, 0.8588, 0.631], ["O", 0.8285, 0.4822, 0.6726], ["Al", 0.4339, 0.5632, 0.6594], ["Al", 0.6871, 0.8363, 0.7959], ["Al", 0.1481, 0.1385, 0.6449], ["O", 0.2257, 0.8471, 0.7284], ["O", 0.6489, 0.1749, 0.6735], ["O", 0.4726, 0.8768, 0.8639], ["O", 0.6503, 0.3464, 0.6316], ["O", 0.896, 0.7947, 0.9083], ["O", 0.0977, 0.1828, 0.6771], ["Al", 0.4921, 0.3436, 0.6437], ["Al", 0.2201, 0.038, 0.8415], ["O", 0.6616, 0.2916, 0.8773], ["Al", 0.7331, 0.7067, 0.8911], ["O", 0.499, 0.2985, 0.7877], ["O", 0.3645, 0.6719, 0.6321], ["O", 0.5835, 0.1258, 0.8317], ["O", 0.5385, 0.782, 0.8179], ["Al", 0.3471, 0.5167, 0.9462], ["N", 0.606, 0.528, 0.8824], ["O", 0.1869, 0.7929, 0.9599], ["O", 0.6535, 0.3736, 0.9641], ["O", 0.281, 0.2838, 0.7685], ["O", 0.0588, 0.5046, 0.6334], ["O", 0.2835, 0.9203, 0.8271], ["O", 0.7307, 0.5114, 0.7616], ["O", 0.7842, 0.912, 0.8275], ["O", 0.4008, 0.5787, 0.9126], ["O", 0.0024, 0.6253, 0.7165], ["O", 0.6898, 0.6916, 0.7817], ["Al", 0.6576, 0.5191, 0.7958], ["O", 0.2637, 0.5555, 0.8003], ["O", 0.078, 0.8835, 0.6794], ["O", 0.9243, 0.2987, 0.6758], ["O", 0.3756, 0.1889, 0.965], ["O", 0.123, 0.2727, 0.6289], ["O", 0.7354, 0.5543, 0.7101], ["O", 0.452, 0.9359, 0.7706], ["O", 0.956, 0.4558, 0.9595], ["Al", 0.6157, 0.0466, 0.7602], ["Si", 0.7649, 0.0058, 0.8938], ["Al", 0.8095, 0.392, 0.7614], ["N", 0.4959, 0.2649, 0.7205], ["O", 0.1817, 0.3908, 0.9605], ["Al", 0.6164, 0.2546, 0.8055], ["Al", 0.7904, 0.3187, 0.6551], ["Al", 0.1671, 0.1058, 0.7803], ["Si", 0.9053, 0.4695, 0.8186], ["Si", 0.6391, 0.4005, 0.8951], ["O", 0.6886, 0.9043, 0.6283], ["O", 0.7222, 0.7969, 0.7258], ["O", 0.4664, 0.4633, 0.9616], ["N", 0.3294, 0.1654, 0.6356], ["Al", 0.968, 0.0086, 0.825], ["N", 0.9297, 0.0495, 0.9071], ["Al", 0.0223, 0.83, 0.6461], ["O", 0.247, 0.1677, 0.816], ["O", 0.0114, 0.6211, 0.8331], ["Si", 0.5405, 0.4287, 0.7101]]}, "definitions": "The barrier for holes is the channel's valence edge less the insulator's, and that for electrons is the insulator's conduction edge less the channel's. By our own rule, the glass's valence edge passes over one filled level for every 20 anions, which in oxides usually puts it 0.2 to 0.7 eV under the highest, and with nitrogen can put it further. Its conduction edge passes over up to as many empty levels that are spread over fewer than ten atoms.", "run_times": ["r²SCAN and HSE06 on the channel's crystal (4 atoms): 11 s on 16 vCPUs (Intel Xeon).", "melt, quench and vibrations of the glass with PET-MAD, 6 runs (125 atoms): 2,082 to 2,630 s each on 4 vCPUs (AMD EPYC).", "r²SCAN relaxation of the glass in the DFT code, 6 runs (125 atoms): 127 to 784 s each on 16 vCPUs (Intel Xeon).", "levels of the glass in the DFT code, once with HSE06 and twice with dielectric-dependent PBE0, 6 runs (125 atoms): 215 to 430 s each on 16 vCPUs (Intel Xeon).", "melt and quench of the insulator on the channel with PET-MAD, 10 runs (311 atoms): 1,290 to 1,848 s each on 16 vCPUs (AMD EPYC).", "r²SCAN relaxation of the stack in the DFT code, 10 runs (401 atoms): 410 to 2,162 s each on 16 vCPUs (AMD EPYC, Intel Xeon)."]}